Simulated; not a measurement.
{"formula": "Ba3Ti3O6(BO3)2", "space_group": "P-62m", "property": "point defect", "of": {"defect": "Ti vacancy"}, "method": {"name": "r²SCAN supercell at one k-point, searched from several starting structures in PBEsol, corrected for its size, and set against HSE06's band edges", "program": "VASP 6.6.1, with our DFT code for the band edges and the permittivity, and pydefect 0.10.1 for the correction"}, "notes": ["Charges from +2 to −4 were calculated, in a supercell of 60 atoms whose images lie 9.6 Å apart. There, at one mean-value k-point, away from Γ, VASP relaxed 35 defect structures with PBEsol, and then, with r²SCAN, the best at each charge that the defect held. A relaxation stops, often at its first step in the second functional, once it is predicted to gain under 4 meV more in the first or 8 meV in the second, and that gain is counted. One that runs out of steps may have up to 50 meV left. The size correction (after Kumagai and Oba) uses a static permittivity taken as 32 to over 200 by axis. In our DFT code's perturbation theory with r²SCAN a polar vibration is imaginary, at 157i cm⁻¹, so the crystal has no static permittivity of its own, and that vibration is taken as real and very soft.", "Only the nearest neighbours are listed, so longer bonds may be left out.", "The remaining notes are on the crystal's structure and ground state.", "The gap in r²SCAN is typically 20 to 30% too narrow, by our tests."], "caution": "Some of these results are doubtful; see the notes after them.", "values": {"stable_charges": null, "transition_levels": null, "formation_energy_with_fermi_level_at_valence_band_top_eV": null, "formation_energy_with_fermi_level_in_mid_gap_eV": null}, "structure": {"cell": {"a": 8.8, "c": 3.814}, "sites": [["Ba", "3f", 0.4041, 0, 0], ["Ti", "3g", 0.7657, 0, 0.5], ["B", "2d", "1/3", "2/3", 0.5], ["O", "3f", 0.7363, 0, 0], ["O", "3g", 0.1855, 0, 0.5], ["O", "6k", 0.1858, 0.6813, 0.5]], "relaxed_in": "r²SCAN", "starting_structure": "a measured one from the Crystallography Open Database"}, "ground_state": {"method": "r²SCAN", "program": "our DFT code", "energy_above_hull_meV_per_atom": 14, "magnetic_order": "none"}, "notes_on_the_results": {"notes": ["By its imaginary polar vibration the perfect crystal would distort at 0 K, and these numbers are for the undistorted form.", "In our DFT code's perturbation theory with r²SCAN a polar vibration at Γ is imaginary, at 157i cm⁻¹, so the crystal would distort, unless zero-point motion or heat holds it. The numbers below are for its undistorted form, and may include some of that distortion's gain. Any correction for the cell's size uses a stand-in for its permittivity. So they are printed only as calculated, and, whatever is said below, none counts as a value.", "The band edges are HSE06's, by our DFT code, 3.7 eV apart. Aligned by the mean electrostatic potential, HSE06's valence-band top lies 0.69 eV below r²SCAN's, and its conduction-band bottom 0.41 eV above r²SCAN's, whose gap is 2.62 eV with the supercell's settings. Unless it is said below, a deep level stays put while those edges move, so its depth changes by that edge's shift.", "The defect's levels aren't settled, since at a charge of −2 and −4 the whole cell rearranged. Started from the same rearrangement, the perfect supercell gains nothing that matters in PBEsol, so the rearrangement is the defect's own, and reaches too far for this cell.", "The study goes on without counting those runs of the defect, so none of the numbers below is settled. That leaves no calculated state at a charge of −4, though one there may be stable. It may lie far lower, so any formation energy below may be far too high, and any charge beyond those that were calculated is a guess. As the Fermi level rises through the gap, the defect's charge goes from +2 to +1, then 0, then −1, then −2. (+2/+1) lies 0.55 eV above the valence-band top and 3.18 eV below the conduction-band bottom. (+1/0) lies 1.44 eV above the valence-band top and 2.30 eV below the conduction-band bottom. (0/−1) lies 1.90 eV above the valence-band top and 1.83 eV below the conduction-band bottom. (−1/−2) lies 2.15 eV above the valence-band top and 1.59 eV below the conduction-band bottom.", "At a charge of −2, its 6 nearest O (at first 1.88 to 2.11 Å away) move by up to 0.4 Å outwards and 0.2 Å inwards, and two O have formed a bond of 1.45 Å. At a charge of −1, with one unpaired electron and 90% of the atoms' spin on two O, one O atom nearby moves 1.5 Å, and then has 1 O at 1.33 Å, while 2 other O atoms move 0.8 to 1.0 Å. At a charge of 0, one O atom nearby moves 1.7 Å, and then has 2 O at 1.44 Å. At a charge of +1, with one unpaired electron and 86% of the atoms' spin on three O, one O atom nearby moves 1.7 Å, into the empty site, and then has 2 O at 1.35 Å. At a charge of +2, one O atom nearby moves 1.6 Å, and then has 2 O at 1.32 Å.", "Formation energy, not settled: 5.22 eV with the Fermi level in mid-gap (3.24 eV at the valence-band top and 1.81 eV at the conduction-band bottom), under the conditions of growth that favour the defect most, with a chemical potential, counted from the element at 0 K, of −8.04 eV for Ti, in equilibrium with O₂ gas at 1000 K and 1 bar, solid BaTi(BO₃)₂ from the Materials Project and solid BaB₂O₄ from the Materials Project. Under the conditions that favour it least, it costs 6.00 eV more. These energies put the crystal 14 meV per atom above its competing phases of other formulas, which is within the functional's error, so it is taken as level with them, which narrows the chemical potentials' range or fixes them.", "At a charge of −1 the defect can capture a hole from the valence-band top, which frees 1.90 eV. Its luminescence isn't settled, since its levels aren't, so these numbers are only for information. The atoms then move, by 12.7 amu^½ Å in mass-weighted distance, and give 1.84 eV to phonons, so the emission peaks at 0.07 eV. Of that relaxation, 0.33 eV is the correction for the cell's size, mostly for the ions' polarisation beyond it. The motion and its forces are only those within the cell. By the forces that set off that motion, the phonons' mean energy is 29 meV, and so the Huang–Rhys factor is 64. That makes the band 0.54 eV wide at half its height in the cold, and 0.76 eV at 300 K. The two states' parabolas cross 0.00 eV up, which is the classical barrier to capture without light. Any error in HSE06's gap passes into these energies.", "At a charge of −2 and −4 at least one starting structure didn't settle, or rearranged the whole cell, and is left out. At a charge of −2 or above, the vacancy's holes can bond the anions around it in many ways. So further starting structures brought those anions together, or moved one towards the empty site. The most promising new structures, if any, were also relaxed in r²SCAN, and count where it finds them clearly lower. A still lower one isn't ruled out.", "These further numbers aren't settled. States at a charge of −2 and −4 aren't counted, since the whole cell rearranged. If they are counted, then by r²SCAN's own states, at +2, +1, 0, −1, −2 and −4, (0/−4) lies 1.56 eV above the valence-band top, and the uncounted state at a charge of −2 misses being stable by 0.12 eV. The formation energy in mid-gap is then 4.00 eV, under the conditions of growth that favour the defect most."], "on_the_method": {"known_error": "This sort of defect wasn't checked systematically, but donors' levels deeper than 0.1 eV were 0.4 eV from measured ones on average, and anion vacancies' 0.6 eV; formation energies were 0.5 eV off for Schottky and Frenkel pairs, nearly all in halides, and a like calculation of neutral oxygen vacancies was 0.8 eV off."}}, "run_times": {"this_property": ["Our DFT code, r²SCAN single point (20 atoms, 54 k-points): 16 s on 4 vCPUs (Intel Xeon).", "Our DFT code, HSE06 single point with band energies (20 atoms, 54 k-points, bands at 1 k-point): 88 s on 16 vCPUs (Intel Xeon).", "Our DFT code, r²SCAN single point with band energies (20 atoms, 128 k-points, bands at 4 k-points): 22 s on 4 vCPUs (Intel Xeon).", "Our DFT code, r²SCAN DFPT Γ-point phonons, permittivity and Born charges with their ground state (20 atoms, 63 k-points, further k-points of its own for the field's response): 2.0 min on 4 vCPUs (AMD EPYC 9R45).", "pydefect, finite-size charge corrections, 36 runs: 2 to 4 s each on 4 vCPUs, summing to 1.7 min.", "Its runs, timed or not, include those on the perfect crystal, and any on an element, but not those behind its hull of competing phases."]}}